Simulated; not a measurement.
{"formula": "CsPr(CO3)2", "space_group": "P-1", "property": "relaxed structure and formation energy", "method": {"name": "r²SCAN", "program": "our DFT code", "known_error": "On compounds of trivalent lanthanides with 4f in the core in our tests, it missed measured volumes by 1.5% and five formation enthalpies by 0.1 eV per atom on average. Its competing phases and elements may have used any of our builds. Put on one zero, their energies agreed within 0.13 meV per atom in nine of ten, but about one magnetic run in fifty ended in another state."}, "notes": ["A learned potential took the relaxation's first steps, and DFT finished it. No distortion of lower symmetry was looked for, except any that an order of spins or orbitals brings, so the crystal may be unstable against one.", "The hull is built from a list of measured and predicted phases of these elements, in the same method. Most of those were relaxed by a learned potential and then loosely by DFT, which in a few left the potential's cell as it was.", "A label such as Cs1 counts that element's sites, in the structure's order.", "Our list of phases has no other structure of this formula, so none was compared.", "Pr is calculated as trivalent, with its 4f electrons held in the core, so their moment and levels are left out. Its PAW file is pslibrary's, regenerated with an added f projector that was set by agreement with VASP.", "Holding 4f in the core leaves false steps in formation energy from one lanthanide to the next. In our tests against measurement, and relative to La₂O₃, the sesquioxides in plain r²SCAN are bound too weakly by 0.4 eV for each Pr, 0.25 for Nd and 0.1 for Sm, and too strongly by up to 0.1 for Tb to Er and 0.2 for Tm. Gd's and Lu's, with 4f in the valence, are 0.15 and 0.2 too weak on that scale. The steps are smaller in alloys. The energy above the hull mostly cancels these steps. A frozen 4f shell overstates the lanthanides' contraction. In our r²SCAN tests against measured cells, insulators' volumes were typically 2% too large with Pr or Nd and 1 to 2% too small with Dy to Tm, against 0.5% too large with Y, La or Lu. Pr's filled 4f level can really lie above the anions' bands, and narrow the gap greatly. Pr₂O₃'s measured optical gap is 3.9 eV (quoted by Boust et al., arXiv:2110.00400), while in our test HSE06 gave 5.3 with Pr's 4f shell frozen.", "The gap in r²SCAN is usually too narrow, unless a real 4f level lies inside it."], "values": {"formation_energy_eV_per_atom": -2.287, "energy_above_hull_meV_per_atom": 0, "band_gap_eV": 5.22, "gap_is_direct": false, "least_direct_gap_eV": 5.27, "density_g_per_cm3": 4.34, "volume_Å3_per_atom": 15.09, "magnetic_order_without_4f_moments": "none", "dimensions_of_bonding": 3, "is_polar": false, "nearest_neighbours_Å": {"C–O": 1.27, "Pr–O": 2.42, "Cs–O": 2.99}, "neighbours": {"Cs1": "11 O at 3.00 to 3.57 Å and 2 C at 3.15 and 3.30 Å [2 more C at 3.49 to 3.54 Å]", "Cs2": "12 O at 2.99 to 3.69 Å and 4 C at 3.34 to 3.52 Å [1 more C at 3.83 Å]", "Pr1": "8 O at 2.42 to 2.56 Å", "Pr2": "9 O at 2.45 to 2.63 Å", "C1, C2, C3 and C4": "3 O at 1.27 to 1.31 Å and 1 Cs at 3.15 to 3.39 Å", "O1, O2 and O12": "1 C at 1.29 to 1.30 Å, 2 Pr at 2.45 to 2.63 Å and 1 Cs at 3.27 to 3.45 Å", "O3": "1 C at 1.28 Å, 1 Pr at 2.46 Å and 3 Cs (1 at 3.20, 1 at 3.21 and 1 at 3.69 Å)", "O4, O5 and O6": "1 C at 1.27 to 1.28 Å, 1 Pr at 2.45 to 2.52 Å and 3 Cs at 3.01 to 3.57 Å", "O7": "1 C at 1.30 Å and 2 Pr at 2.56 and 2.58 Å", "O8": "1 C at 1.31 Å, 2 Pr at 2.49 and 2.61 Å and 1 Cs at 3.00 Å", "O9": "1 C at 1.28 Å, 1 Pr at 2.46 Å and 2 Cs at 2.99 and 3.04 Å", "O10": "1 C at 1.27 Å, 1 Pr at 2.52 Å and 3 Cs (1 at 3.06, 1 at 3.45 and 1 at 3.65 Å)", "O11": "1 C at 1.27 Å, 1 Pr at 2.42 Å and 2 Cs at 3.44 and 3.51 Å"}, "shortest_distances_of_other_pairs_Å": {"Pr–C": 2.91, "Cs–Cs": 3.93}, "lowest_mixture_of_other_formulas": [{"formula": "Pr2(CO3)3", "space_group": "I2_13", "share_of_atoms": 0.7, "formation_energy_eV_per_atom": -2.413, "structure_is_by_analogy": true}, {"formula": "Cs2CO3", "space_group": "P2_1/c", "share_of_atoms": 0.3, "formation_energy_eV_per_atom": -1.882, "structure_is_from": "the Materials Project"}], "energy_above_that_mixture_meV_per_atom": -34}, "measured": ["Measured at an unlisted temperature: a = 8.602 Å, b = 8.874 Å, c = 8.926 Å, α = 98.56°, β = 96.19° and γ = 115.29° (Lossin and Meyer, Zeitschrift für anorganische und allgemeine Chemie 619, 2031, 1993; COD 1534720). The relaxed volume is 0.9% larger. In the measured cell, the relaxed fractional coordinates put every atom within 0.03 Å of its measured place.", "Measured: volume 14.95 Å³/atom (diffraction)."], "structure": {"cell": {"a": 8.602, "b": 8.902, "c": 8.972, "alpha": 98.48, "beta": 96.2, "gamma": 115.22}, "sites": [["Cs", "2i", 0.2393, 0.1888, 0.0296], ["Cs", "2i", 0.2416, 0.029, 0.5356], ["Pr", "2i", 0.2443, 0.7146, 0.039], ["Pr", "2i", 0.2609, 0.5209, 0.548], ["C", "2i", 0.004, 0.7279, 0.7115], ["C", "2i", 0.0247, 0.2887, 0.7897], ["C", "2i", 0.4178, 0.6011, 0.2663], ["C", "2i", 0.4555, 0.8591, 0.7557], ["O", "2i", 0.0457, 0.6307, 0.6181], ["O", "2i", 0.0631, 0.421, 0.898], ["O", "2i", 0.0946, 0.8037, 0.8465], ["O", "2i", 0.105, 0.8505, 0.2025], ["O", "2i", 0.1132, 0.2968, 0.6843], ["O", "2i", 0.1321, 0.2553, 0.3379], ["O", "2i", 0.2775, 0.6153, 0.2892], ["O", "2i", 0.3965, 0.7258, 0.8174], ["O", "2i", 0.4438, 0.8313, 0.6098], ["O", "2i", 0.4702, 0.626, 0.1406], ["O", "2i", 0.4783, 0.9917, 0.1617], ["O", "2i", 0.4968, 0.5624, 0.3736]], "relaxed_in": "r²SCAN", "before_relaxation": {"source": "a measured one from the Crystallography Open Database", "space_group": "P-1", "cell": {"a": 8.602, "b": 8.874, "c": 8.926, "alpha": 98.56, "beta": 96.19, "gamma": 115.29}, "sites": [["Cs", "2i", 0.239, 0.1887, 0.0295], ["Cs", "2i", 0.2417, 0.0297, 0.5353], ["Pr", "2i", 0.2443, 0.7149, 0.0384], ["Pr", "2i", 0.2606, 0.5206, 0.5477], ["C", "2i", 0.0054, 0.7281, 0.7113], ["C", "2i", 0.0259, 0.2911, 0.79], ["C", "2i", 0.419, 0.6023, 0.2663], ["C", "2i", 0.4567, 0.8583, 0.7562], ["O", "2i", 0.047, 0.6299, 0.6184], ["O", "2i", 0.0634, 0.4237, 0.8985], ["O", "2i", 0.0967, 0.8047, 0.847], ["O", "2i", 0.1048, 0.8488, 0.2023], ["O", "2i", 0.1152, 0.2997, 0.6836], ["O", "2i", 0.13, 0.2552, 0.3386], ["O", "2i", 0.2796, 0.6167, 0.2884], ["O", "2i", 0.3962, 0.7244, 0.8185], ["O", "2i", 0.4432, 0.8297, 0.6089], ["O", "2i", 0.4711, 0.6286, 0.1407], ["O", "2i", 0.4752, 0.9916, 0.1615], ["O", "2i", 0.4966, 0.5618, 0.3734]]}}, "notes_on_the_results": {"notes": ["Through its 8 O, Pr1 shares edges with 1 Pr and 2 C, and corners with 2 Pr and 4 C. Through its 9 O, Pr2 shares edges with 2 Pr and 3 C, and corners with 2 Pr and 3 C. Through their 3 O, C1, C2 and C4 each share an edge with 1 Pr, and corners with 2 Pr. Through its 3 O, C3 shares edges with 2 Pr, and a corner with 1 Pr. That count leaves out Cs.", "The formation energy is relative to bcc Cs, double hcp Pr, graphite and O₂ molecules.", "The relaxed crystal is itself among the listed phases, one from the Materials Project, and the Materials Project or the COD lists a sample in its space group.", "No moments survive from a start with parallel spins.", "The band gap is indirect, from the zone-boundary point k = (0, 0, 0.5) to Γ. The least direct gap lies at Γ. Here k is in the reciprocal axes of the conventional cell."]}, "run_times": {"relaxation_and_ground_state": ["The learned potential PET-OMat, first guess at the structure, which DFT may not use (40 atoms): 16 s on 4 vCPUs (Intel Xeon).", "Our DFT code, r²SCAN single point, 2 runs (40 atoms): 20 s (18 k-points, spin-polarised) and 32 s (80 k-points) on 16 vCPUs (AMD EPYC).", "Our DFT code, r²SCAN relaxation (40 atoms, 18 k-points, 9 steps): 47 s on 16 vCPUs (AMD EPYC).", "Our DFT code, r²SCAN single point with band energies, 2 runs (40 atoms, 18 k-points): 20 s (bands at 30 k-points) and 40 s (bands at 77 k-points) on 16 vCPUs (AMD EPYC).", "Together these used 43 vCPU-minutes."]}}